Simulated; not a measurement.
{"formula": "Cs2RbAgBr5", "space_group": "Cmc2_1", "property": "Bader charges", "method": {"name": "r²SCAN+rVV10, with Bader's analysis of the density", "program": "our DFT code", "known_error": "In our tests on over 100 crystals, our DFT code's and VASP's mean charges of an element differed by 0.01 e in the median, and by about 0.3 e at most, in perchlorates, where our DFT code's match a calculation with all the electrons."}, "notes": ["Sites are numbered by element in the order of the structure's list, and are given only where an element's atoms differ by 0.05 e or more.", "A Bader charge is not an oxidation state: in a salt it's usually smaller, and in an alloy it also counts how the atoms share the space.", "Our own script averages the atoms' charges, and gives any maximum of the density on a bond between two like atoms of a non-metal or metalloid to those atoms.", "Electrons between the atoms, as in an electride, count as an atom's unless the density has a maximum there."], "caution": "The crystal's structure or ground state is in some doubt; see the notes after the results.", "structure": {"cell": {"a": 5.163, "b": 19.662, "c": 12.939}, "sites": [["Cs", "4a", 0, 0.0786, 0], ["Cs", "4a", 0, 0.1957, 0.3448], ["Rb", "4a", 0, 0.141, 0.6288], ["Ag", "4a", 0, 0.5115, 0.272], ["Br", "4a", 0, -0.0128, 0.7593], ["Br", "4a", 0, 0.2546, 0.0434], ["Br", "4a", 0, 0.3808, 0.3072], ["Br", "4a", 0, 0.3716, 0.683], ["Br", "4a", 0, 0.4458, 0.9889]], "relaxed_in": "r²SCAN+rVV10", "starting_structure": "a calculated one from the Alexandria database"}, "values": {"mean_charges_e": {"Cs": 0.84, "Rb": 0.85, "Ag": 0.63, "Br": -0.63}, "charges_of_unlike_sites_e": {"Br1": -0.46, "Br2": -0.79, "Br3": -0.61, "Br4": -0.53, "Br5": -0.75}, "mean_basin_volumes_Å3": {"Cs": 38.1, "Rb": 28.7, "Ag": 19.0, "Br": 39.8}}, "ground_state": {"method": "r²SCAN+rVV10", "program": "our DFT code", "energy_above_hull_meV_per_atom": 63, "magnetic_order": "none"}, "notes_on_the_results": {"notes": ["The remaining notes are on the crystal's structure and ground state.", "The crystal's relaxation moved far from the starting structure.", "By the formula's charges, there are holes on its Ag or its anions, which r²SCAN+rVV10 may spread too far. So the real crystal may have moments or a gap, as most other salts with such holes do in our calculations."]}, "run_times": {"this_property": ["Our DFT code, r²SCAN+rVV10 single point with Bader charges (18 atoms, 144 k-points): 72 s on 16 vCPUs (Intel Xeon)."]}}